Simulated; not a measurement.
{"formula": "Ag4CuF7", "space_group": "C2/m", "property": "relaxed structure and formation energy", "method": {"name": "r²SCAN", "program": "dft", "known_error": "On oxides and halides in our tests, it missed measured formation enthalpies by 0.07 eV per atom and volumes by 1% on average. Its competing phases and elements may have used one too. Put on one zero, their energies agreed within 0.13 meV per atom in nine of ten, but about one magnetic run in fifty ended in another state."}, "notes": ["The hull is built from a list of measured and predicted phases of these elements, in the same method. Most of those were relaxed by a learned potential and then loosely by DFT, which in a few left the potential's cell as it was.", "In our tests the cohesive energies of 22 transition metals missed by 0.4 eV per atom on average, and a compound carries its elements' errors in proportion.", "The states at the Fermi level are averaged over about 0.1 eV.", "A label such as Ag1 counts that element's sites, in the structure's order.", "The formation energy is relative to fcc Ag, fcc Cu and F₂ molecules.", "Our list of phases has no other structure of this formula, so none was compared.", "Without a U, r²SCAN can turn an insulating oxide or halide with moments into a metal.", "r²SCAN can give a metal moments that are too large, or that the real one lacks, and can choose the wrong order."], "caution": "Some of these results are doubtful; see the notes after them.", "values": {"formation_energy_eV_per_atom": -1.36, "energy_above_hull_meV_per_atom": 37, "cohesive_energy_eV_per_atom": 3.15, "band_gap_eV": 0.0, "states_at_fermi_level_per_eV_per_atom": 0.33, "unenhanced_sommerfeld_coefficient_mJ_per_K2_per_mol_of_atoms": 0.77, "density_g_per_cm3": 6.5, "volume_Å3_per_atom": 13.36, "magnetic_order": "ferromagnetic", "kind_of_order_is_decided_in_this_method": false, "net_moment_μB_per_formula_unit": 2.0, "dimensions_of_bonding": 3, "is_polar": false, "nearest_neighbours_Å": {"Cu–F": 1.91, "Ag–F": 2.25}, "neighbours": {"Ag1": "9 F (2 at 2.25 and 7 at 2.61 to 3.03 Å, the nearest two 119° apart) and 2 Ag at 3.00 and 3.17 Å [1 more F at 3.26 Å]", "Ag2": "6 F (5 at 2.32 to 2.50 and 1 at 2.89 Å) and 3 Ag (1 at 2.84, 1 at 3.00 and 1 at 3.17 Å) [3 more F at 3.19 to 3.23 Å]", "Cu": "6 F (2 at 1.91, 2 at 1.92 and 2 at 1.93 Å) [CuF₆ octahedron]", "F1": "2 Cu at 1.93 Å (180° apart) and 4 Ag (2 at 2.89 and 2 at 2.93 Å)", "F2": "1 Cu at 1.92 Å and 4 Ag (2 at 2.50 and 2 at 2.61 Å)", "F3": "1 Cu at 1.91 Å and 2 Ag at 2.33 Å", "F4": "4 Ag (2 at 2.25, 1 at 2.32 and 1 at 2.66 Å)"}, "shortest_distances_of_other_pairs_Å": {"Ag–Cu": 3.48, "Cu–Cu": 3.87}, "lowest_mixture_of_other_formulas": [{"formula": "Ag3CuF6", "space_group": "P2_1/c", "share_of_atoms": 0.833, "formation_energy_eV_per_atom": -1.444, "structure_is_from": "OQMD"}, {"formula": "AgF", "space_group": "P6_3/mmc", "share_of_atoms": 0.167, "formation_energy_eV_per_atom": -1.159, "structure_is_from": "our own calculations"}], "energy_above_that_mixture_meV_per_atom": 37}, "structure": {"cell": {"a": 15.741, "b": 3.869, "c": 5.378, "beta": 101.81}, "sites": [["Ag", "4i", 0.3108, 0, 0.8368], ["Ag", "4i", 0.4085, 0, 0.4137], ["Cu", "2a", 0, 0, 0], ["F", "2b", 0, 0.5, 0], ["F", "4i", 0.1078, 0, 0.8853], ["F", "4i", 0.0659, 0, 0.3392], ["F", "4i", 0.2588, 0, 0.2766]], "relaxed_in": "r²SCAN", "before_relaxation": {"source": "a calculated one from the Alexandria database", "space_group": "C2/m", "cell": {"a": 17.513, "b": 3.713, "c": 5.712, "beta": 103.07}, "sites": [["Ag", "4i", 0.2937, 0, 0.7715], ["Ag", "4i", 0.4122, 0, 0.463], ["Cu", "2a", 0, 0, 0], ["F", "2b", 0, 0.5, 0], ["F", "4i", 0.0527, 0, 0.746], ["F", "4i", 0.128, 0, 0.3106], ["F", "4i", 0.2798, 0, 0.2155]]}}, "notes_on_the_results": {"notes": ["DFT reaches this structure both by itself and after a learned potential has taken the relaxation's first steps. No distortion of lower symmetry was looked for, except any that an order of spins or orbitals brings, so the crystal may be unstable against one.", "In a separate calculation of its elastic constants at 0 K, a strain lowered the structure's energy, so it came out mechanically unstable. These values are for it undistorted.", "The crystal's relaxation moved far from the starting structure.", "Through its 9 F, Ag1 shares faces with 4 Ag and 2 Cu, edges with 4 Ag, and corners with 10 Ag. Through its 6 F, Ag2 shares faces with 2 Ag, edges with 2 Ag and 2 Cu, and corners with 8 Ag (Ag–F–Ag 114 to 180°) and 2 Cu. Through its 6 F, Cu shares faces with 4 Ag, edges with 4 Ag, and corners with 4 Ag and 2 Cu (Cu–F–Cu 180°).", "The AgF in the mixture lies 20 meV per atom below a measured form, which is in space group Fm-3m (COD 9008598).", "The magnetic order is undecided, since the lowest states are too close to rank with confidence."]}, "run_times": {"relaxation_and_ground_state": ["The learned potential PET-MAD, first guess at the structure, which DFT may not use (12 atoms): 13 s on 4 vCPUs (AMD EPYC).", "r²SCAN single point, 3 runs (12 atoms): from 12 s (48 k-points, spin-polarised) to 16 s (196 k-points, light settings) on 4 vCPUs (AMD EPYC), summing to 44 s.", "r²SCAN single point, 25 runs (spin-polarised): from 9 s (12 atoms, 196 k-points, light settings) to 2.1 min (48 atoms, 72 k-points, light settings) on 16 vCPUs (AMD EPYC), summing to 9.1 min.", "r²SCAN relaxation, 4 runs (12 atoms, spin-polarised): from 11 s (120 k-points, 2 steps) to 34 s (225 k-points, 11 steps) on 16 vCPUs (AMD EPYC), summing to 89 s.", "r²SCAN single point with band energies, 2 runs (12 atoms, 648 k-points, spin-polarised): 27 s (bands at 10 k-points) and 44 s (bands at 431 k-points) on 16 vCPUs (AMD EPYC).", "Together these used 3.2 vCPU-hours."]}}